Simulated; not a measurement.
{"material": "amorphous Si₆₄Al₂₈P₈ oxide", "family": "silicate glasses and oxynitrides", "design": {"base": "Si", "second": "Al", "second_percent": 28, "third": "P", "third_percent": 8, "fourth": null, "fourth_percent": 0, "nitrogen": 0}, "nominal_atomic_percent": {"Al": 9.66, "O": 65.52, "P": 2.76, "Si": 22.07}, "method": "One cell of this glass, which learned potentials quenched from the melt and DFT then relaxed. One cell's values scatter about the glass's. Springs kept the hot anions from pairing. So fast a quench leaves more disorder than a real glass has, and the composition may really crystallise or unmix. VASP then calculated the cells in r²SCAN+rVV10 at one k-point, without spin. A cell counts as relaxed if no force is over 0.15 eV/Å. A learned potential proposes how the ions follow a strain or a field, and directions in which it slides are pinned. That can leave one cell's modulus a fifth too high. The moduli are Voigt's averages, an upper bound. Neighbours are counted within 1.32 times the cation's usual distance to its three nearest anions, and their means are over the cations. The mean bond length averages each kind of bond's median. The formation energy is from the elements' crystals and molecules, whose runs had their own cutoff and k-meshes, with no correction. The electrons' responses are plain r²SCAN's. The spectrum is of independent electrons on a finer mesh, with the empty bands raised by HSE06's shift. Tauc's line is fitted where α is 30,000 to 200,000 per cm, and no gap is given where it ends well below the cells' lowest transitions. The index is at 633 nm, from ε∞ in a finite field, with that spectrum's dispersion.", "check_against_measurements": {"summary": "Against measurements on dense films and bulk glasses of oxides and oxynitrides, this method's mean error, and its root-mean-square error in a change, were: density 1% low and 5% (45 cases); Young's modulus 18% low and 21% (29 cases); index 1% high and 3% (34 cases); dielectric constant κ 3% low and 37% (76 cases); Tauc gap 13% low and 23% (31 cases, and 1 with no value). Over amorphous materials of all sorts, they were 1% high and 2% for 50 bond lengths, and 1% high and 13% for 53 coordination numbers. No formation energy or thermal conductivity was compared.", "properties": {"density": {"bar": "met", "least_change_taken_as_resolved": "12%"}, "Young's modulus": {"bar": "missed, with an error in a change of 21% (23% among films), against a bar of 11% and 64% for predicting no change", "least_change_taken_as_resolved": "26%"}, "refractive index": {"bar": "missed, with an error in a change of 4.1% among films, against a bar of 3.5% and 19% for predicting no change", "least_change_taken_as_resolved": "7%"}, "dielectric constant κ": {"bar": "missed, with an error in a change of 37% (45% among films), against a bar of 15% and 90% for predicting no change", "least_change_taken_as_resolved": "57%"}, "Tauc gap": {"bar": "missed, with an error in a change of 23%, against a bar of 9% and 39% for predicting no change", "least_change_taken_as_resolved": "26%"}, "mean bond length": {"bar": "missed, with an error in a change of 2.7% among films, against a bar of 2% and 22% for predicting no change", "least_change_taken_as_resolved": "4%"}, "mean coordination number": {"bar": "missed, with an error in a change of 13% (15% among films), against a bar of 10% and 69% for predicting no change", "least_change_taken_as_resolved": "17%"}}}, "atoms_in_the_cell": {"Al": 9, "O": 65, "P": 3, "Si": 22}, "density_g_per_cm3": 2.375, "youngs_modulus_gpa": 73.195, "mean_coordination": 4.0, "mean_bond_length_angstrom": 1.639, "formation_energy_ev_per_atom": -2.937, "static_dielectric_constant": 4.592, "refractive_index": 1.502, "tauc_gap_ev": 6.684, "bulk_modulus_gpa": 45.128, "shear_modulus_gpa": 29.762, "electronic_dielectric_constant": 2.232, "hse06_gap_between_levels_at_gamma_ev": 6.22, "failures": [], "structure_from_the_learned_potential": {"cubic_cell_side_angstrom": 11.182, "positions_angstrom": {"Al": [[1.151, 6.946, 4.596], [10.936, 9.178, 7.846], [6.423, 3.661, 5.49], [0.357, 2.994, 7.302], [8.15, 7.562, 1.899], [3.932, 9.346, 9.175], [9.241, 10.169, 5.95], [10.013, 1.732, 1.354], [5.604, 6.847, 9.574]], "O": [[6.057, 2.018, 0.989], [5.227, 6.864, 7.886], [3.687, 1.323, 0.286], [4.76, 9.055, 3.606], [2.108, 5.658, 8.188], [6.479, 2.08, 6.521], [0.088, 0.87, 2.154], [2.872, 1.187, 8.921], [6.352, 5.173, 6.178], [0.668, 10.075, 8.967], [8.96, 5.862, 5.882], [4.797, 0.219, 2.456], [1.362, 6.969, 10.303], [3.963, 1.56, 6.604], [0.212, 1.316, 6.94], [8.136, 3.716, 4.709], [5.391, 0.06, 4.976], [2.27, 10.835, 6.733], [2.544, 5.675, 1.186], [9.868, 0.007, 10.212], [2.954, 8.095, 8.563], [0.366, 4.775, 0.113], [8.322, 6.147, 0.954], [9.554, 2.979, 2.688], [4.776, 7.03, 5.186], [7.981, 0.989, 8.607], [4.622, 6.34, 10.904], [6.864, 8.58, 0.905], [0.392, 7.591, 7.861], [1.162, 0.679, 10.832], [9.437, 8.696, 1.771], [3.893, 5.002, 6.572], [5.486, 8.693, 9.972], [10.709, 3.847, 5.978], [0.247, 9.428, 0.264], [7.031, 4.164, 11.063], [0.968, 0.331, 4.533], [0.432, 7.126, 1.546], [8.524, 3.24, 7.127], [4.841, 4.361, 1.429], [2.537, 7.624, 3.902], [8.755, 8.551, 5.647], [5.221, 2.792, 4.59], [7.709, 1.563, 3.671], [0.498, 9.49, 2.855], [1.984, 3.545, 6.894], [4.58, 6.731, 2.463], [1.675, 5.762, 5.726], [10.682, 7.191, 4.443], [8.689, 0.559, 1.552], [7.134, 3.758, 2.525], [0.018, 3.488, 8.904], [7.091, 10.275, 3.252], [9.305, 4.904, 9.962], [7.65, 9.876, 10.028], [7.243, 6.447, 9.731], [10.049, 2.664, 11.145], [8.12, 7.048, 3.579], [11.034, 9.984, 6.234], [9.245, 9.867, 7.968], [3.175, 10.197, 10.465], [8.564, 0.587, 6.126], [5.78, 10.756, 0.147], [9.625, 10.82, 3.927], [4.506, 10.504, 8.017]], "P": [[8.196, 2.982, 3.296], [2.382, 4.987, 6.831], [6.484, 9.452, 10.93]], "Si": [[4.15, 5.824, 1.159], [0.864, 0.123, 6.131], [8.313, 0.111, 3.017], [10.556, 3.923, 10.3], [3.414, 0.411, 7.602], [7.988, 1.674, 7.134], [8.7, 10.82, 9.183], [6.214, 3.609, 1.121], [5.029, 0.794, 0.977], [8.008, 5.464, 10.727], [5.111, 6.136, 6.488], [0.212, 10.626, 10.389], [0.064, 10.979, 3.311], [1.68, 7.168, 8.745], [5.493, 10.454, 3.564], [4.142, 7.568, 3.79], [9.097, 7.186, 4.852], [2.717, 0.546, 10.414], [9.218, 4.296, 6.039], [1.157, 6.119, 0.472], [11.015, 8.645, 1.607], [5.161, 1.52, 5.575]]}}, "structure_relaxed_by_dft": {"cubic_cell_side_angstrom": 11.17, "positions_angstrom": {"Al": [[1.138, 6.945, 4.591], [10.9, 9.154, 7.839], [6.418, 3.66, 5.489], [0.37, 2.986, 7.286], [8.128, 7.562, 1.909], [3.925, 9.325, 9.163], [9.231, 10.167, 5.926], [10.006, 1.731, 1.346], [5.608, 6.848, 9.563]], "O": [[6.068, 2.017, 0.959], [5.221, 6.868, 7.879], [3.682, 1.315, 0.284], [4.743, 9.055, 3.582], [2.11, 5.648, 8.18], [6.468, 2.076, 6.516], [0.091, 0.867, 2.15], [2.864, 1.174, 8.908], [6.349, 5.177, 6.169], [0.654, 10.052, 8.953], [8.95, 5.853, 5.88], [4.808, 0.238, 2.459], [1.362, 6.961, 10.294], [3.95, 1.556, 6.591], [0.234, 1.304, 6.952], [8.132, 3.703, 4.702], [5.396, 0.055, 4.979], [2.28, 10.794, 6.724], [2.549, 5.676, 1.185], [9.844, 0.001, 10.208], [2.934, 8.093, 8.535], [0.381, 4.756, 0.114], [8.322, 6.155, 0.956], [9.549, 2.968, 2.687], [4.782, 7.048, 5.178], [7.945, 0.976, 8.605], [4.634, 6.339, 10.896], [6.853, 8.57, 0.909], [0.365, 7.565, 7.86], [1.151, 0.674, 10.818], [9.419, 8.695, 1.796], [3.881, 5.021, 6.547], [5.473, 8.684, 9.968], [10.693, 3.814, 5.96], [0.237, 9.414, 0.27], [7.038, 4.174, 11.04], [0.972, 0.33, 4.538], [0.418, 7.111, 1.543], [8.496, 3.249, 7.129], [4.845, 4.353, 1.424], [2.53, 7.609, 3.899], [8.739, 8.548, 5.639], [5.221, 2.796, 4.581], [7.701, 1.557, 3.659], [0.505, 9.475, 2.861], [1.988, 3.55, 6.875], [4.587, 6.72, 2.464], [1.651, 5.77, 5.732], [10.657, 7.174, 4.427], [8.687, 0.555, 1.545], [7.137, 3.748, 2.516], [0.022, 3.489, 8.881], [7.091, 10.253, 3.25], [9.317, 4.926, 9.948], [7.633, 9.851, 10.026], [7.251, 6.468, 9.722], [10.032, 2.664, 11.123], [8.084, 7.032, 3.581], [11.017, 9.968, 6.234], [9.221, 9.85, 7.961], [3.161, 10.173, 10.45], [8.567, 0.598, 6.124], [5.771, 10.74, 0.149], [9.621, 10.811, 3.933], [4.516, 10.488, 8.017]], "P": [[8.193, 2.973, 3.289], [2.376, 4.993, 6.818], [6.468, 9.436, 10.925]], "Si": [[4.155, 5.818, 1.161], [0.871, 0.107, 6.135], [8.31, 0.103, 3.01], [10.551, 3.92, 10.282], [3.415, 0.401, 7.59], [7.973, 1.675, 7.135], [8.675, 10.798, 9.179], [6.223, 3.608, 1.11], [5.031, 0.801, 0.974], [8.015, 5.476, 10.714], [5.11, 6.146, 6.475], [0.202, 10.606, 10.376], [0.075, 10.968, 3.312], [1.667, 7.155, 8.733], [5.493, 10.444, 3.562], [4.135, 7.567, 3.78], [9.072, 7.179, 4.846], [2.708, 0.539, 10.405], [9.208, 4.288, 6.039], [1.158, 6.109, 0.476], [10.998, 8.633, 1.615], [5.151, 1.52, 5.563]]}}, "run_times": ["melt and quench on the learned potential PET-MAD-S 1.6 (with VASP's single points, to correct its pressure), 6 runs (96 to 99 atoms): 5,281 to 7,601 s each on 4 vCPUs (AMD EPYC).", "r²SCAN+rVV10 relaxation in VASP, 6 runs (96 to 99 atoms): 255 to 454 s each on 16 vCPUs (AMD EPYC, Intel Xeon).", "r²SCAN response to a field in VASP, 4 runs (96 to 99 atoms): 891 to 1,230 s each on 16 vCPUs (AMD EPYC, Intel Xeon).", "r²SCAN response to a field in VASP (again, by damped steps, as the Born charges had missed their sum rule), 2 runs (96 to 99 atoms): 1,555 to 1,856 s each on 16 vCPUs (AMD EPYC).", "r²SCAN+rVV10 force constants in VASP, 4 runs (96 to 99 atoms): 343 to 610 s each on 16 vCPUs (AMD EPYC, Intel Xeon).", "r²SCAN+rVV10 elastic constants in VASP, 6 runs (96 to 99 atoms): 716 to 1,151 s each on 16 vCPUs (AMD EPYC).", "HSE06 levels in VASP, 4 runs (96 to 99 atoms): 100 to 145 s each on 16 vCPUs (AMD EPYC, Intel Xeon).", "r²SCAN optical spectrum in VASP, 4 runs (96 to 99 atoms): 301 to 596 s each on 16 vCPUs (AMD EPYC, Intel Xeon)."]}